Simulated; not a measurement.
{"formula": "FeCo2Ga3", "space_group": "P4/mmm", "property": "relaxed structure and formation energy", "method": {"name": "r²SCAN", "program": "dft", "known_error": "On magnetic metals in our tests, it missed measured formation enthalpies by 0.08 eV per atom and volumes by 2% on average. Its competing phases and elements may have used one too. Put on one zero, their energies agreed within 0.13 meV per atom in nine of ten, but about one magnetic run in fifty ended in another state."}, "notes": ["A learned potential took the relaxation's first steps, and DFT finished it. No distortion of lower symmetry was looked for, except any that an order of spins or orbitals brings, so the crystal may be unstable against one.", "The hull is built from a list of measured and predicted phases of these elements, in the same method. Most of those were relaxed by a learned potential and then loosely by DFT, which in a few left the potential's cell as it was.", "In our tests the cohesive energies of 22 transition metals missed by 0.4 eV per atom on average, and a compound carries its elements' errors in proportion.", "The states at the Fermi level are averaged over about 0.1 eV.", "A label such as Ga1 counts that element's sites, in the structure's order.", "The formation energy is relative to ferromagnetic bcc Fe, ferromagnetic fcc Co (lower in r²SCAN than its usual form) and α-Ga.", "Our list of phases has no other structure of this formula, so none was compared.", "r²SCAN puts the magnetic metals Cr, Fe and Co too low in energy beside many of their compounds, so one that has been made can seem unstable, most of all where that element is among its competing phases. In our tests, the formation energies of CoSb, Co₂P, Zr₂Co, HfCo₂, FeGe, FeSi and Cr₃Si lay about 0.1 to 0.2 eV per atom above measured ones, but those of Pt's alloys with Cr or Fe (CrPt₃, FePt, FePt₃ and Fe₃Pt) lay about as far below.", "r²SCAN can give a metal moments that are too large, or that the real one lacks, and can choose the wrong order."], "structure": {"cell": {"a": 2.797, "c": 9.233}, "sites": [["Fe", "1a", 0, 0, 0], ["Co", "2g", 0, 0, 0.34], ["Ga", "1d", 0.5, 0.5, 0.5], ["Ga", "2h", 0.5, 0.5, 0.1779]], "relaxed_in": "r²SCAN", "before_relaxation": {"source": "a calculated one from the Alexandria database", "space_group": "P4/mmm", "cell": {"a": 2.885, "c": 8.625}, "sites": [["Fe", "1a", 0, 0, 0], ["Co", "2g", 0, 0, 0.335], ["Ga", "1d", 0.5, 0.5, 0.5], ["Ga", "2h", 0.5, 0.5, 0.1647]]}}, "values": {"formation_energy_eV_per_atom": -0.123, "energy_above_hull_meV_per_atom": 86, "cohesive_energy_eV_per_atom": 3.9, "band_gap_eV": 0.0, "states_at_fermi_level_per_eV_per_atom": 0.26, "unenhanced_sommerfeld_coefficient_mJ_per_K2_per_mol_of_atoms": 0.62, "density_g_per_cm3": 8.8, "volume_Å3_per_atom": 12.04, "magnetic_order": "antiferromagnetic", "kind_of_order_is_decided_in_this_method": true, "net_moment_μB_per_formula_unit": 0.0, "dimensions_of_bonding": 3, "is_polar": false, "nearest_neighbours_Å": {"Co–Ga": 2.47, "Fe–Ga": 2.57}, "neighbours": {"Fe": "8 Ga at 2.57 Å and 4 Fe at 2.80 Å", "Co": "8 Ga (4 at 2.47 and 4 at 2.48 Å) and 4 Co at 2.80 Å", "Ga1": "8 Co at 2.47 Å and 4 Ga at 2.80 Å", "Ga2": "4 Co at 2.48 Å, 4 Fe at 2.57 Å and 4 Ga at 2.80 Å"}, "shortest_distances_of_other_pairs_Å": {"Fe–Co": 3.14}, "lowest_mixture_of_other_formulas": [{"formula": "CoGa3", "space_group": "P4_2/mnm", "share_of_atoms": 0.5, "formation_energy_eV_per_atom": -0.187, "structure_is_from": "the Materials Project"}, {"formula": "Co2FeGa", "space_group": "Fm-3m", "share_of_atoms": 0.417, "formation_energy_eV_per_atom": -0.252, "structure_is_from": "the Materials Project"}, {"formula": "Fe3Ga", "space_group": "Pm-3m", "share_of_atoms": 0.083, "formation_energy_eV_per_atom": -0.126, "structure_is_from": "the Materials Project"}], "energy_above_that_mixture_meV_per_atom": 86}, "notes_on_the_results": {"notes": ["The relaxed crystal is itself among the listed phases, one from Alexandria.", "Its electrons could fill whole bands, but these overlap the next by at least 1.11 eV."]}, "run_times": {"relaxation_and_ground_state": ["The learned potential PET-OMat, first guess at the structure, which DFT may not use (6 atoms): 9 s on 4 vCPUs (AMD EPYC).", "r²SCAN single point, 13 runs: from 6 s (6 atoms, 486 k-points, light settings) to 25 s (12 atoms, 256 k-points, spin-polarised, light settings) on 4 vCPUs (AMD EPYC), summing to 3.3 min.", "r²SCAN single point, 4 runs (spin-polarised): from 10 s (24 atoms, 121 k-points, light settings) to 18 s (24 atoms, 128 k-points, light settings) on 16 vCPUs (AMD EPYC), summing to 57 s.", "r²SCAN relaxation, 2 runs (6 atoms, spin-polarised): 13 s (512 k-points, 4 steps) and 75 s (486 k-points, 12 steps) on 4 vCPUs (Intel Xeon 6975P-C).", "r²SCAN relaxation, 3 runs (spin-polarised): from 13 s (6 atoms, 512 k-points, 7 steps) to 16 s (12 atoms, 256 k-points, 6 steps) on 16 vCPUs (AMD EPYC), summing to 44 s.", "r²SCAN single point with band energies (12 atoms, 600 k-points, bands at 160 k-points, spin-polarised): 20 s on 16 vCPUs (AMD EPYC).", "Together these used 52 vCPU-minutes."]}}